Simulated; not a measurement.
{"formula": "Tl2PbHgCl4", "space_group": "C2/m", "property": "effective masses", "method": {"name": "r²SCAN+rVV10 without spin–orbit coupling or phonons, as the bare bands' conductivity masses, averaged over each edge's carriers at 300 K", "program": "The DFT code and BoltzTraP2 26.3.1", "known_error": "Without spin–orbit coupling, masses in compounds of Tl, Pb, Bi, Po or At can be far off, and in our tests on two lead chalcogenides were about four times the measured ones or more."}, "notes": ["A carrier's mass is the harmonic mean over directions.", "The distance to the next band is the least at one k-point, among the states within 0.1 eV of the edge.", "Spin–orbit coupling on its heavy atoms can change the masses markedly.", "Coordinates of k are in the reciprocal axes of the conventional cell.", "The remaining notes are on the crystal's structure and ground state.", "Without spin–orbit coupling, the gap in r²SCAN+rVV10 of a halide of Tl or Pb is typically about 10% too narrow.", "With spin–orbit coupling a gap in r²SCAN+rVV10 is usually too narrow, so it needn't be nearer the real one than the gap without."], "structure": {"cell": {"a": 12.829, "b": 4.393, "c": 8.941, "beta": 110.38}, "sites": [["Tl", "4i", 0.1924, 0, 0.7017], ["Pb", "2a", 0, 0, 0], ["Hg", "2d", 0, 0.5, 0.5], ["Cl", "4i", 0.1491, 0, 0.3241], ["Cl", "4i", 0.3725, 0, 0.0634]], "relaxed_in": "r²SCAN+rVV10", "starting_structure": "a calculated one from the Alexandria database"}, "values": {"electron_mass_mₑ": 0.39, "electron_masses_by_direction_mₑ": {"along b": 0.34, "at 18° from the normal to the bc plane": 0.36, "at 18° from c": 0.53}, "electron_density_of_states_mass_mₑ": 0.64, "effective_density_of_conduction_states_at_300_K_per_cm3": 1.3e+19, "conduction_bottom_at": "zone-boundary point k = (0.5, 0.5, −0.5)", "distance_to_the_next_conduction_band_eV": 1.05, "hole_mass_mₑ": 0.55, "hole_masses_by_direction_mₑ": {"along b": 0.38, "at 6° from a": 0.5, "at 6° from the normal to the ab plane": 1.2}, "hole_density_of_states_mass_mₑ": 0.57, "effective_density_of_valence_states_at_300_K_per_cm3": 1.1e+19, "valence_top_at": "Γ", "distance_to_the_next_valence_band_eV": 1.3}, "ground_state": {"method": "r²SCAN+rVV10", "program": "dft", "energy_above_hull_meV_per_atom": 52, "magnetic_order": "none"}, "run_times": {"this_property": ["r²SCAN+rVV10 single point with band energies, 2 runs (8 atoms, 36 k-points): 5 s (bands at 20 k-points) and 10 s (bands at 69 k-points) on 4 vCPUs (AMD EPYC).", "r²SCAN+rVV10 single point with band energies, 4 runs (8 atoms, 36 k-points): from 8 s (bands at 320 k-points) to 19 s (bands at 285 k-points) on 16 vCPUs (Intel Xeon), summing to 50 s.", "BoltzTraP2, band interpolation and Boltzmann transport (8 atoms, 2 bands, 598 irreducible k-points): 34 s on 4 vCPUs (AMD EPYC).", "Together these used 17 vCPU-minutes."]}}